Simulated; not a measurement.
{"fragment": "O", "formula": "O", "covered_by": "P*, 6 in the cell, or 6.0 a nm²", "face": "Rh(111)", "about": "Part of a network of reactions for the thermal atomic layer deposition of Rh on itself. The slab was cut from the crystal at rev-vdW-DF2's lattice (a = 3.811 Å), and is 6.6 Å thick, with its lowest 50% of atoms held. In rev-vdW-DF2's tests of this slab with Cl, CO and an adatom, a finer k-mesh than the energies' moved an energy of adsorption by up to 0.01 eV (0.6%), a wider cell (where the site was the same) by 0.04 eV (2.1%), and more held layers by 0.06 eV (3.0%), where the percentages are of those energies' mean size. The clean slab has no moment in rev-vdW-DF2, but r²SCAN+rVV10 has a magnetic state that is 3 meV an atom lower, which isn't used.", "method": "Plane-wave PAW DFT in our DFT code. rev-vdW-DF2 made the structures and vibrations, from starts that learned potentials proposed, and r²SCAN+rVV10, optB88-vdW and RPBE are single points on those structures. optB88-vdW is close kin to rev-vdW-DF2, so their agreement shows little. RPBE has no dispersion, so it binds large fragments too weakly, to the slab and to each other. A star marks what is adsorbed. Energies are electronic, with no zero-point energy unless they say so. PET-MAD ran with D3 dispersion. The slab is Rh64, with its lowest 32 atoms held, in a cell of 1.01 nm² by 22.5 Å, with a dipole correction. Its k-mesh is 2×2 shifted for structures and 3×3 shifted for energies, which are extrapolated from a Gaussian smearing of 0.2 eV. Each energy had a search for lower electronic states. rev-vdW-DF2's also tested for a magnet, and the other methods have spin only where it found one. In a bond or a structure the slab's atoms are marked (s) and the layer's (l), and z is from the slab's highest atom under the layer alone. Atoms count as bonded within 1.22 times the sum of their covalent radii plus 0.1 Å, and hollows of different stacking aren't told apart. Wavenumbers are with the slab held still, so by the reduced mass the stretch of a bond to one of its atoms is too low, by up to about half where that atom is much the lighter. The layer is held still too, so the stretch of a heavy atom's bond to one of its light atoms can be several times too low. The layer serves as the surface. Its atoms stay near their places in the lowest arrangement found in which all touch the slab, and none of the slab's moves by over about 1.8 Å. Each energy is taken against that layer alone. Whatever the equation names is added to the whole layer. Whether such a layer would form, or last at a process's temperature, isn't tested here.", "the_layer_alone_in_rev-vdW-DF2": {"copies_by_their_bonds": {"P to 3 Rh": 6}}, "known_errors": ["Against 9 binding energies of H, O and small molecules on Ru, Rh and Ir, derived from measurements, the mean absolute error was 0.33 eV (29% of the mean size) in rev-vdW-DF2, 0.49 (43%) in r²SCAN+rVV10, 0.33 (29%) in optB88-vdW and 0.29 (25%) in RPBE. In rev-vdW-DF2, all of them were too strong. RPBE's error is mostly that of NH₃ and two alkanes, which it binds too weakly or not at all. In rev-vdW-DF2, 7 differences between them of over 0.2 eV (0.61 on average) were 25% off, and 100% had the right sign. So rev-vdW-DF2 missed our pass mark (0.2 eV and 25%, with differences under 50% off and 85% right in sign). Trends between faces are barely tested. No measured case had a halogen, a precursor or a large ligand, or was on Mo or a compound.", "That check is of clean faces. Among spectators only two values were checked, water's binding among O on Ru and CO's barrier to burning among O on Rh (with 0.44 of a layer, against the measured 0.5), and the mean absolute error was 0.18 eV (20% of the mean size) in rev-vdW-DF2, 0.33 (37%) in r²SCAN+rVV10, 0.18 (21%) in optB88-vdW and 0.27 (30%) in RPBE. These are too few for a pass.", "A lower arrangement may exist. A fragment that is no step's reactant has seldom had such a start.", "Of 161 random states and tops on covered faces, a search twice as long from another seed found one lower by over 0.1 eV for 29 (18%), by 1.12 eV at most, and only a higher one for 25. It found one for 1 of the 2 that had none.", "In 14 random cases with no spin in the narrower cells, VASP's r²SCAN+rVV10 gave the saddles' heights over their two ends within 0.008 eV of this program's on average (1.0% of their mean size), and 0.04 eV at worst."], "search": "The learned potential PET-MAD relaxed 32 starts. Another learned potential relaxed the lowest again, with more starts. DFT relaxed 2 of the proposed structures.", "reaction": "H2O(g) → O* + H2(g)", "its_energy_eV": {"covered": {"rev-vdW-DF2": -0.01, "r²SCAN+rVV10": -0.03, "optB88-vdW": -0.07, "RPBE": 0.13, "range": "0.20 eV, of values near zero (0.06 eV without RPBE)", "signs": "differ, but only by RPBE's"}, "clean": {"rev-vdW-DF2": 0.21, "r²SCAN+rVV10": 0.17, "optB88-vdW": 0.16, "RPBE": 0.61}}, "rise_from_the_clean_face_eV": {"rev-vdW-DF2": -0.22, "r²SCAN+rVV10": -0.2, "optB88-vdW": -0.23, "RPBE": -0.48, "range": "0.28 eV, 99% of their mean size (0.03 eV without RPBE)", "signs": "agree"}, "in_rev-vdW-DF2": {"bonded": "O to 1 P", "bonded_on_the_clean_face": "O to 3 Rh", "bonds_to_the_slab_Å": {"O1–P(l)": [1.48]}, "bader_charge_e": -1.3, "work_function_eV": {"the_layer_alone": 5.28, "with_it": 5.81}, "wavenumbers_cm-1": "144 155 967", "structure_Å": "O1 0.00 0.00 3.02; P(l) -0.04 0.04 1.53"}, "run_times": ["a search for a fragment's layers with the learned potential PET-MAD (88 atoms): 3,416 s on 16 vCPUs (AMD EPYC).", "anneals by molecular dynamics, and relaxations with a learned potential, and not DFT (70 atoms): 91 s on one shared H100.", "relaxations with a learned potential, and not DFT, 2 runs (70 to 71 atoms): 1 to 3 s each on one shared H100.", "rev-vdW-DF2 relaxation of a slab in our DFT code, 6 runs (70 to 71 atoms): 37 to 72 s each on 16 vCPUs (AMD EPYC, Intel Xeon).", "rev-vdW-DF2 single point on a slab in our DFT code, with a search for lower electronic states, 3 runs (70 to 71 atoms): 17 to 402 s each on 16 vCPUs (AMD EPYC, Intel Xeon).", "a search for a fragment's poses with the learned potential PET-MAD (71 atoms): 115 s on 16 vCPUs (Intel Xeon).", "r²SCAN+rVV10 single point on a slab in our DFT code, with a search for lower electronic states, 2 runs (70 to 71 atoms): 108 to 160 s each on 16 vCPUs (AMD EPYC).", "optB88-vdW single point on a slab in our DFT code, with a search for lower electronic states, 2 runs (70 to 71 atoms): 39 to 56 s each on 16 vCPUs (AMD EPYC).", "RPBE single point on a slab in our DFT code, with a search for lower electronic states, 2 runs (70 to 71 atoms): 30 to 49 s each on 16 vCPUs (AMD EPYC, Intel Xeon).", "rev-vdW-DF2 force constants of an adsorbate by finite differences in our DFT code (71 atoms): 137 s on 16 vCPUs (Intel Xeon)."]}